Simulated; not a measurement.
{"formula": "K2PuSnBr8", "space_group": "P2/m", "property": "orbital make-up of the electronic states", "method": {"name": "r²SCAN+U (U = 1 eV on Pu), with Löwdin's projections of the states", "program": "dft", "known_error": "We haven't tested it with a U on an f shell, and without a U another choice of orbitals often changes a share by 10 to 60% of itself, and typically moves a centre by 0.1 eV, or by 0.3 for an early metal's d and 0.7 for a metal's p."}, "notes": ["The DFT code projects the states on free atoms' orbitals, made orthogonal by Löwdin's method, and our own script averages over energy, so counts and shares are approximate.", "A shell's centre is the mean energy of the middle 80% of its filled states, over all its element's atoms, and its marks are the means around their 10% and 90% points. Its count includes its share of the bonds, so a formally empty shell has one too.", "Energies are from the valence-band top, and states are counted down to −12 eV, or −17 for K 3p, Pu 6d, Sn 5s, Sn 5p and Br 4p. A shell may have gaps between its marks, so its centre is a mean and needn't be a level. Weight in a distant band can pull a mark far out, and the centre too.", "The U lowers the filled states of the shell that it acts on and raises the empty ones, so these figures depend on its size.", "In reality the 5f states of Pu are much changed by spin–orbit coupling and by correlation, which are left out, so their figures are only a rough guide.", "The shares of the highest filled and the lowest empty state are means over any states that are degenerate with them. Those within 0.3 eV can differ, since a flatter band nearby can outweigh that state.", "The rest of the states lies in shells that aren't named, such as most elements' outer s, or in no orbital, as between the atoms. Most metals' empty p shells aren't projected on, so their neighbours' counts and shares take in part of that weight.", "The d shell of Pu is wide enough to take in part of the neighbours' states, so its weight in the filled states can be too high.", "These states are calculated without spin–orbit coupling, which would split Br 4p and Sn 5p.", "The remaining notes are on the crystal's structure and ground state.", "r²SCAN+U can choose the wrong magnetic order, or give one to a crystal that really has none."], "caution": "The crystal's structure or ground state is in some doubt; see the notes after the results.", "values": {"filled_shells": {"K 3p": {"electrons_per_atom": 6.0, "centre_eV": -13.12, "lower_mark_eV": -13.3, "upper_mark_eV": -13.0}, "Pu 6d": {"electrons_per_atom": 1.8, "centre_eV": null, "lower_mark_eV": null, "upper_mark_eV": -2.1}, "Pu 5f": {"electrons_per_atom": 5.3, "centre_eV": -1.14, "lower_mark_eV": -2.3, "upper_mark_eV": -0.6}, "Sn 5s": {"electrons_per_atom": 1.6, "centre_eV": -6.13, "lower_mark_eV": -9.9, "upper_mark_eV": -0.1}, "Sn 5p": {"electrons_per_atom": 1.6, "centre_eV": null, "lower_mark_eV": null, "upper_mark_eV": -3.6}, "Br 4p": {"electrons_per_atom": 5.4, "centre_eV": -2.38, "lower_mark_eV": -3.8, "upper_mark_eV": -1.5}}, "shares_within_0.3_eV_of_the_valence_band_top_percent": {"Br 4p": 59, "Sn 5s": 33, "Pu 6d": 3, "Pu 5f": 1, "the rest": 4}, "shares_within_0.3_eV_of_the_conduction_band_bottom_percent": {"Br 4p": 55, "Sn 5s": 34, "Pu 6d": 6, "Pu 5f": 1, "the rest": 4}, "shares_of_the_highest_filled_state_percent": {"Br 4p": 62, "Sn 5s": 34, "Pu 5f": 1, "the rest": 3}, "shares_of_the_lowest_empty_state_percent": {"Br 4p": 52, "Sn 5s": 33, "Pu 6d": 9, "the rest": 6}}, "structure": {"cell": {"a": 7.011, "b": 8.834, "c": 7.335, "beta": 92.62}, "sites": [["K", "2i", 0, 0.2536, 0], ["Pu", "1g", 0.5, 0, 0.5], ["Sn", "1h", 0.5, 0.5, 0.5], ["Br", "2m", 0.2757, 0, 0.1714], ["Br", "2n", 0.2922, 0.5, 0.18], ["Br", "4o", 0.2735, 0.2567, 0.6294]], "relaxed_in": "r²SCAN+U (U = 1 eV on Pu)", "starting_structure": "a calculated one from the Alexandria database"}, "ground_state": {"method": "r²SCAN+U", "program": "dft", "energy_above_hull_meV_per_atom": 97, "magnetic_order": "antiferromagnetic", "kind_of_order_is_decided_in_this_method": false}, "notes_on_the_results": {"notes": ["Part of Pu 6d lies far down, among the s bands, which pull its lower mark down to −14.8 eV, and can pull its centre too, which comes out at −5.12 eV, so neither is given as a value.", "Part of Sn 5p lies far down, among the s bands, which pull its lower mark down to −14.8 eV, and can pull its centre too, which comes out at −5.55 eV, so neither is given as a value.", "The highest energy at which K 3p holds most of the states is −12.93 eV, and the next band begins 5.60 eV above that.", "The remaining notes are on the crystal's structure and ground state.", "The ground state's moments on plutonium are the spins alone, without the orbital moments that spin–orbit coupling brings. The real moments on plutonium, and their order, may be quite different, or they may vanish.", "The magnetic order is undecided, since the lowest states are too close to rank with confidence.", "The electrons with a U may settle in several states, and this is the lowest that a search found in this cell."]}, "run_times": {"this_property": ["r²SCAN+U single point with density of states (24 atoms, 60 k-points, 224-point k-mesh for the density of states, spin-polarised): 7.7 min on 16 vCPUs (Intel Xeon)."]}}